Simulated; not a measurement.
{"formula": "SrAuAl4Ge2", "space_group": "R-3m", "property": "orbital make-up of the electronic states", "method": {"name": "r²SCAN, with Löwdin's projections of the states", "program": "our DFT code", "known_error": "In our tests on 61 crystals, our DFT code and VASP agreed within 0.05 eV on a centre and 1 point on a share nine times in ten, but another choice of orbitals often changes a share by 10 to 60% of itself, and typically moves a centre by 0.1 eV, or by 0.3 for an early metal's d and 0.7 for a metal's p."}, "notes": ["Our DFT code projects the states on free atoms' orbitals, made orthogonal by Löwdin's method, and our own script averages over energy, so counts and shares are approximate.", "A shell's centre is the mean energy of the middle 80% of its filled states, over all its element's atoms, and its marks are the means around their 10% and 90% points. Its count includes its share of the bonds, so a formally empty shell has one too.", "Energies are from the Fermi level, and states are counted down to −12 eV, or −17 for Al 3p, Ge 4s and Ge 4p. A shell may have gaps between its marks, so its centre is a mean and needn't be a level. Weight in a distant band can pull a mark far out, and the centre too.", "Densities of states are of both spins, and are converged to about 5%, except beside narrow peaks and in dips. Those at the Fermi level are averaged over about 0.1 eV, so beside a steep edge they take in its tail.", "The rest of the states lies in shells that aren't named, such as most elements' outer s, or in no orbital, as between the atoms. Most metals' empty p shells aren't projected on, so their neighbours' counts and shares take in part of that weight.", "The empty d shell of Sr is projected on for the shares, and not for the counts.", "The d shell of Sr is wide enough to take in part of the neighbours' states, so its weight at the Fermi level can be too high.", "These states are calculated without spin–orbit coupling, which would split Au 5d."], "values": {"filled_shells": {"Au 5d": {"electrons_per_atom": 9.5, "centre_eV": -6.39, "lower_mark_eV": -7.1, "upper_mark_eV": -5.0}, "Al 3p": {"electrons_per_atom": 2.1, "centre_eV": -4.05, "lower_mark_eV": -9.1, "upper_mark_eV": -0.9}, "Ge 4s": {"electrons_per_atom": 1.4, "centre_eV": -8.51, "lower_mark_eV": -10.3, "upper_mark_eV": -3.9}, "Ge 4p": {"electrons_per_atom": 3.5, "centre_eV": -2.54, "lower_mark_eV": -5.3, "upper_mark_eV": -0.7}}, "states_at_the_fermi_level_per_eV_per_atom": 0.16, "mean_states_per_eV_per_atom_in_ranges_from_the_fermi_level": {"−1.5 to 0 eV": 0.34, "−0.3 to 0 eV": 0.21, "0 to 0.3 eV": 0.13, "0 to 1.5 eV": 0.14}, "shares_at_the_fermi_level_percent": {"Al 3p": 38, "Ge 4p": 34, "Sr 4d": 9, "Au 5d": 2, "Ge 4s": 1, "the rest": 16}, "states_at_the_fermi_level_per_eV_per_atom_of_its_element": {"Sr 4d": 0.11, "Au 5d": 0.029, "Al 3p": 0.13, "Ge 4s": 0.005, "Ge 4p": 0.22}}, "structure": {"cell": {"a": 4.213, "c": 33.104}, "sites": [["Sr", "3a", 0, 0, 0], ["Au", "3b", 0, 0, 0.5], ["Al", "6c", 0, 0, 0.1934], ["Al", "6c", 0, 0, 0.4209], ["Ge", "6c", 0, 0, 0.2714]], "relaxed_in": "r²SCAN", "starting_structure": "a calculated one, made by putting other elements into a structure from the Materials Project or the Crystallography Open Database and relaxing it with the learned potential PET-OMat"}, "ground_state": {"method": "r²SCAN", "program": "our DFT code", "energy_above_hull_meV_per_atom": 0, "magnetic_order": "none"}, "notes_on_the_results": {"notes": ["Within 1.5 eV of the Fermi level the density of states, per eV and atom and averaged over about 0.1 eV, is highest (0.42) at −1.40 eV. Within 1.5 eV of the Fermi level it is lowest (0.086) at +0.55 eV."]}, "run_times": {"this_property": ["Our DFT code, r²SCAN single point with density of states, 2 runs (8 atoms, 10×10×10 k-mesh, 18×18×18 k-mesh for the density of states): 26 to 29 s each on 16 vCPUs (AMD EPYC).", "Of these, the runs added for the analysis of the shells (methods run: r²SCAN) used 6.9 vCPU-minutes.", "Of these, the runs added for the analysis of the Fermi level (methods run: r²SCAN) used 7.7 vCPU-minutes.", "A calculation may also rest on runs that weren't added for it."]}}